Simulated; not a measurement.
{"material": "amorphous Ag₁₃Te₈₇", "family": "selector and phase-change alloys", "design": {"base": "Te", "second": "Ag", "second_percent": 13, "third": null, "third_percent": 0, "fourth": null, "fourth_percent": 0}, "nominal_atomic_percent": {"Ag": 13.0, "Te": 87.0}, "method": "One cell of this glass, which learned potentials quenched from the melt and DFT then relaxed. One cell's values scatter about the glass's. The melts were cooled under a load, which was chosen to bring six trial glasses near their measured densities. So fast a quench leaves more disorder than a real glass has, and the composition may really crystallise or unmix. VASP then calculated the cells in r²SCAN+rVV10 at one k-point, without spin. A cell counts as relaxed if no force is over 0.15 eV/Å. A learned potential proposes how the ions follow a strain or a field, and directions in which it slides are pinned. That can leave one cell's modulus a fifth too high. The moduli are Voigt's averages, an upper bound. Neighbours are counted within 0.4 Å of the sum of their covalent radii but not across four-membered rings, and their means are over the atoms. The mean bond length averages each kind of bond's median. The formation energy is from the elements' crystals and molecules, whose runs had their own cutoff and k-meshes, with no correction. The electrons' responses are plain r²SCAN's. The spectrum is of independent electrons on a finer mesh, with the empty bands raised by HSE06's shift. Tauc's line is fitted where α is 100,000 to 400,000 per cm. The index is at 1550 nm, from that spectrum alone. The index leaves out the defects' absorption, below the Tauc gap or under 0.25 eV in r²SCAN. A nearly gapless cell's index can be a fifth from the others'.", "check_against_measurements": {"summary": "Against measurements on chalcogenide films and glasses, this method's mean error, and its root-mean-square error in a change, were: density 3% low and 4% (32 cases, and 1 with no value); Young's modulus 14% low and 20% (32 cases); index 7% high and 11% (18 cases); dielectric constant κ 4% high and 24% (8 cases, and 2 with no value); Tauc gap 22% low and 29% (27 cases). Over amorphous materials of all sorts, they were 1% high and 2% for 50 bond lengths, and 1% high and 13% for 53 coordination numbers. Between like materials the Tauc gap did no better than predicting no change. There were too few cases to judge dielectric constant κ. No formation energy or thermal conductivity was compared.", "properties": {"density": {"bar": "met", "least_change_taken_as_resolved": "10%"}, "Young's modulus": {"bar": "missed, with an error in a change of 20%, against a bar of 13% and 44% for predicting no change", "least_change_taken_as_resolved": "22%"}, "refractive index": {"bar": "missed, with an error in a change of 11%, against a bar of 3.5% and 22% for predicting no change", "least_change_taken_as_resolved": "13%"}, "mean bond length": {"bar": "missed, with an error in a change of 2.7% among films, against a bar of 2% and 22% for predicting no change", "least_change_taken_as_resolved": "4%"}, "mean coordination number": {"bar": "missed, with an error in a change of 13% (15% among films), against a bar of 10% and 69% for predicting no change", "least_change_taken_as_resolved": "17%"}}, "failed": {"Tauc gap, between like materials": "an error in a change of 29%, against a bar of 9% and 24% for predicting no change"}}, "atoms_in_the_cell": {"Ag": 12, "Te": 85}, "density_g_per_cm3": 6.265, "youngs_modulus_gpa": 27.011, "mean_coordination": 3.052, "mean_bond_length_angstrom": 2.875, "formation_energy_ev_per_atom": 0.085, "refractive_index": 5.495, "bulk_modulus_gpa": 23.718, "shear_modulus_gpa": 10.308, "hse06_gap_between_levels_at_gamma_ev": 0.313, "failures": ["It gave no response to a field. Its gap in r²SCAN is under 0.25 eV, which is too narrow for a finite field."], "structure_from_the_learned_potential": {"cubic_cell_side_angstrom": 14.543, "positions_angstrom": {"Ag": [[4.304, 12.122, 9.834], [5.158, 7.533, 2.718], [1.708, 13.842, 12.249], [11.094, 11.934, 7.6], [9.081, 6.149, 4.334], [8.846, 2.433, 9.761], [4.83, 2.213, 5.454], [5.828, 14.079, 11.154], [9.887, 4.794, 1.645], [0.183, 11.925, 8.006], [1.571, 7.77, 9.413], [2.426, 10.683, 6.128]], "Te": [[3.206, 13.516, 3.25], [8.195, 8.573, 7.311], [5.603, 8.572, 10.946], [4.531, 1.704, 2.317], [10.141, 2.057, 2.345], [5.535, 6.511, 5.347], [11.484, 9.595, 5.876], [13.466, 0.319, 2.388], [3.835, 12.874, 7.043], [4.136, 12.064, 12.681], [12.946, 12.406, 10.411], [8.657, 3.882, 13.692], [12.064, 8.417, 3.102], [7.725, 0.994, 3.396], [7.276, 11.21, 12.49], [13.489, 12.402, 4.005], [5.821, 7.354, 13.622], [4.856, 13.717, 0.284], [3.229, 8.063, 6.849], [5.948, 5.204, 8.361], [3.369, 5.745, 1.495], [2.764, 1.853, 12.709], [2.501, 9.741, 14.139], [9.83, 9.989, 9.262], [11.696, 1.053, 12.746], [9.261, 8.932, 3.316], [10.118, 11.382, 12.006], [13.572, 11.376, 0.393], [0.217, 7.55, 11.968], [14.024, 5.061, 13.093], [7.097, 12.224, 9.348], [4.667, 1.67, 9.704], [3.144, 4.408, 4.755], [0.739, 13.724, 0.617], [14.168, 9.515, 6.562], [0.787, 8.028, 3.542], [0.532, 3.574, 10.965], [8.584, 1.152, 14.17], [6.967, 4.106, 4.478], [7.543, 10.224, 0.552], [7.846, 12.776, 1.841], [8.869, 7.363, 13.067], [6.414, 1.123, 7.446], [1.862, 14.151, 9.162], [7.913, 6.859, 1.918], [5.958, 4.123, 1.706], [2.044, 2.169, 0.917], [12.902, 2.569, 0.299], [1.812, 10.692, 3.39], [12.402, 8.276, 10.584], [5.796, 9.814, 8.172], [10.139, 5.954, 6.925], [13.787, 0.539, 10.875], [9.066, 6.248, 10.592], [10.505, 3.897, 11.491], [8.83, 14.33, 10.768], [4.305, 10.124, 2.029], [11.94, 5.162, 4.528], [5.763, 12.802, 4.813], [8.351, 3.709, 7.247], [3.737, 5.58, 13.163], [11.244, 9.079, 13.276], [8.537, 12.092, 5.956], [14.043, 3.065, 6.923], [5.839, 9.994, 4.465], [13.138, 13.607, 6.45], [1.132, 7.588, 0.797], [3.934, 6.474, 10.157], [2.47, 0.454, 5.516], [12.019, 6.478, 0.834], [1.636, 5.718, 6.77], [0.962, 2.698, 4.063], [13.648, 7.16, 8.117], [9.019, 0.291, 6.024], [5.722, 1.368, 13.305], [1.943, 2.295, 8.201], [6.405, 3.659, 10.704], [11.522, 2.422, 4.816], [1.998, 10.573, 9.678], [0.437, 11.252, 12.014], [10.259, 12.242, 3.233], [10.573, 0.154, 8.6], [12.884, 4.341, 9.235], [11.125, 12.638, 0.536], [13.896, 4.814, 2.326]]}}, "structure_relaxed_by_dft": {"cubic_cell_side_angstrom": 14.763, "positions_angstrom": {"Ag": [[4.163, 13.051, 9.754], [5.946, 8.004, 1.637], [1.729, 14.212, 12.397], [11.227, 12.182, 7.736], [9.239, 6.205, 4.416], [8.862, 2.444, 10.033], [4.283, 1.816, 6.083], [5.96, 14.585, 11.353], [10.787, 4.599, 1.08], [14.641, 12.485, 8.365], [1.798, 8.151, 9.585], [2.393, 10.292, 5.856]], "Te": [[3.196, 13.927, 3.359], [7.837, 9.221, 6.785], [5.604, 8.502, 11.159], [4.681, 1.851, 2.448], [9.941, 2.129, 2.534], [5.461, 6.248, 5.618], [11.642, 10.046, 5.983], [13.471, 0.47, 2.484], [4.117, 12.299, 6.865], [4.14, 12.264, 12.737], [13.008, 12.922, 10.723], [8.97, 3.863, 13.771], [12.468, 8.557, 3.188], [7.636, 0.701, 3.513], [7.062, 11.251, 12.4], [13.483, 12.781, 4.079], [6.091, 7.074, 13.554], [4.809, 13.7, 0.268], [3.194, 7.899, 7.054], [6.18, 5.295, 8.598], [3.959, 6.026, 1.736], [2.851, 1.909, 12.958], [2.639, 9.784, 14.446], [10.265, 10.0, 9.25], [11.884, 1.293, 13.022], [9.612, 8.847, 3.38], [9.997, 10.938, 11.82], [13.692, 11.932, 0.266], [0.499, 7.803, 12.285], [14.382, 5.329, 13.424], [7.033, 12.546, 9.659], [4.696, 1.827, 9.848], [3.0, 4.039, 4.94], [0.567, 14.343, 0.571], [14.309, 10.063, 6.905], [0.958, 8.436, 3.617], [0.661, 3.816, 11.233], [8.697, 1.174, 14.564], [7.27, 4.241, 4.545], [7.409, 10.218, 0.449], [7.812, 12.711, 1.689], [9.292, 7.299, 13.115], [6.469, 1.159, 7.622], [1.79, 14.603, 9.242], [8.742, 6.683, 1.745], [6.343, 4.192, 1.802], [2.259, 2.367, 0.896], [13.058, 2.949, 0.466], [1.773, 11.272, 3.304], [12.952, 8.462, 10.855], [5.68, 10.071, 8.36], [10.095, 6.129, 7.042], [13.922, 0.784, 11.148], [9.648, 6.382, 10.556], [10.846, 3.804, 11.544], [8.9, 14.554, 10.952], [4.193, 10.552, 1.858], [12.096, 5.203, 4.667], [5.856, 12.607, 4.519], [8.458, 3.831, 7.508], [3.653, 5.722, 13.474], [11.566, 8.923, 13.727], [8.441, 12.169, 5.989], [13.974, 2.94, 7.465], [6.105, 8.783, 4.543], [13.106, 14.019, 6.543], [1.539, 7.544, 1.055], [3.807, 6.365, 10.497], [2.358, 14.475, 5.961], [12.53, 6.916, 0.872], [1.512, 5.633, 6.792], [0.781, 2.387, 4.134], [13.986, 7.607, 8.317], [8.907, 0.266, 5.996], [5.841, 1.238, 13.722], [1.841, 2.592, 8.512], [6.479, 3.733, 10.939], [11.374, 2.561, 5.02], [2.061, 11.02, 9.84], [0.424, 11.736, 12.159], [10.344, 12.383, 2.965], [10.595, 14.695, 8.73], [13.211, 4.676, 9.526], [11.155, 12.966, 0.288], [14.364, 4.566, 2.787]]}}, "run_times": ["melt and quench on the learned potential PET-MAD-S 1.6 (with VASP's single points, to correct its pressure), 6 runs (97 to 104 atoms): 4,966 to 7,530 s each on 4 vCPUs (AMD EPYC).", "r²SCAN+rVV10 relaxation in VASP, 6 runs (97 to 104 atoms): 1,108 to 3,649 s each on 16 vCPUs (AMD EPYC, Intel Xeon).", "a step, with no result, 4 runs: 110 to 197 s each on 16 vCPUs (AMD EPYC, Intel Xeon).", "r²SCAN+rVV10 elastic constants in VASP, 5 runs (97 to 104 atoms): 973 to 2,729 s each on 16 vCPUs (AMD EPYC).", "HSE06 levels in VASP, 4 runs (97 to 104 atoms): 315 to 613 s each on 16 vCPUs (AMD EPYC, Intel Xeon).", "r²SCAN optical spectrum in VASP, 4 runs (97 to 104 atoms): 753 to 981 s each on 16 vCPUs (AMD EPYC, Intel Xeon).", "r²SCAN+rVV10 elastic constants in VASP, with no result: 442 s on 16 vCPUs (AMD EPYC)."]}